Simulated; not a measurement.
{"formula": "Hf5Fe4Ir", "space_group": "P4/mmm", "property": "magnetic moments under pressure", "method": {"name": "r²SCAN, from cells of slightly less and more volume with the shape and atoms relaxed, at 0 K", "program": "dft", "known_error": "In our tests of r²SCAN on three strongly magnetic metals, the net moment's fall with pressure was within 12% of the measured one in two of them, but three times too small in YFe₂, and in 29 crystals whose d ln m/d ln V was 1 or more, another meta-GGA found no magnetic order in half, and typically differed by a factor of two in the rest."}, "notes": ["The values leave out spin–orbit coupling.", "The remaining notes are on the crystal's structure and ground state.", "r²SCAN puts the magnetic metals Cr, Fe and Co too low in energy beside many of their compounds, so one that has been made can seem unstable, most of all where that element is among its competing phases.", "r²SCAN can give a metal moments that are too large, or that the real one lacks, and can choose the wrong order."], "caution": "The crystal's structure or ground state is in some doubt; see the notes after the results.", "values": {"log_moment_slope_with_log_volume": 2.77, "hydrostatic_bulk_modulus_GPa": 168}, "structure": {"cell": {"a": 3.154, "c": 15.979}, "sites": [["Hf", "1a", 0, 0, 0], ["Hf", "2g", 0, 0, 0.1961], ["Hf", "2g", 0, 0, 0.3924], ["Fe", "2h", 0.5, 0.5, 0.0989], ["Fe", "2h", 0.5, 0.5, 0.2983], ["Ir", "1d", 0.5, 0.5, 0.5]], "relaxed_in": "r²SCAN", "starting_structure": "a calculated one from the Alexandria database"}, "ground_state": {"method": "r²SCAN", "program": "dft", "energy_above_hull_meV_per_atom": 77, "magnetic_order": "antiferromagnetic"}, "notes_on_the_results": {"notes": ["With 2% less and more volume (steps of 0.02 in ln V), and the shape and atoms relaxed, in the same magnetic order, the pressure changes by +3.53 and −3.21 GPa, which is a bulk modulus of 168 GPa. Each 1% of volume changes a by 0.34% and c by 0.33%.", "The integral of the spin density's size, which is 0.62 μB per atom, changes by −5.36% when squeezed and by +5.70% when stretched, so d ln m/d ln V is 2.77.", "The remaining notes are on the crystal's structure and ground state.", "In its magnetic order, a distortion strains the crystal by up to 0.8%, which is averaged out in the structure that is given."]}, "run_times": {"this_property": ["r²SCAN relaxation in a fixed cell, 8 runs (20 atoms, 312 k-points, spin-polarised): from 2.1 min (4 steps) to 4.7 min (2 steps) on 16 vCPUs, summing to 28 min."]}}